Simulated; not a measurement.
{"formula": "CaZn2(BO3)2", "space_group": "P-3", "property": "relaxed structure and formation energy", "method": {"name": "r²SCAN+rVV10", "program": "dft", "known_error": "On layered crystals in our tests, it missed measured formation enthalpies by 0.08 eV per atom and volumes by 1.9% on average. Its competing phases and elements may have used any of our builds. Put on one zero, their energies agreed within 0.13 meV per atom in nine of ten, but about one magnetic run in fifty ended in another state."}, "notes": ["A learned potential took the relaxation's first steps, and DFT finished it. No distortion of lower symmetry was looked for, except any that an order of spins or orbitals brings, so the crystal may be unstable against one.", "The hull is built from a list of measured and predicted phases of these elements, in the same method. Most of those were relaxed by a learned potential and then loosely by DFT, which in a few left the potential's cell as it was.", "The formation energy is relative to fcc Ca, hcp Zn, α-rhombohedral B and O₂ molecules.", "Our list of phases has no other structure of this formula, so none was compared.", "The gap in r²SCAN+rVV10 is typically 20 to 30% too narrow, by our tests."], "caution": "Some of these results are doubtful; see the notes after them.", "values": {"formation_energy_eV_per_atom": -2.377, "energy_above_hull_meV_per_atom": 122, "cohesive_energy_eV_per_atom": 5.58, "band_gap_eV": 3.87, "gap_is_direct": false, "least_direct_gap_eV": 4.26, "density_g_per_cm3": 3.72, "volume_Å3_per_atom": 11.7, "magnetic_order": "none", "dimensions_of_bonding": 2, "is_polar": false, "nearest_neighbours_Å": {"B–O": 1.37, "Zn–O": 1.89, "Ca–O": 2.34}, "neighbours": {"Ca": "6 O at 2.34 Å [CaO₆ octahedron]", "Zn": "3 O at 1.89 Å [ZnO₃, with angles of 118°]", "B": "3 O at 1.37 Å", "O": "1 B at 1.37 Å, 1 Zn at 1.89 Å (B–O–Zn 128°) and 1 Ca at 2.34 Å"}, "shortest_distances_of_other_pairs_Å": {"Ca–Zn": 3.39, "Zn–Zn": 3.77}, "lowest_mixture_of_other_formulas": [{"formula": "CaB2O4", "space_group": "Pccn", "share_of_atoms": 0.636, "formation_energy_eV_per_atom": -2.976, "structure_is_from": "the Materials Project"}, {"formula": "ZnO", "space_group": "P6_3mc", "share_of_atoms": 0.364, "formation_energy_eV_per_atom": -1.665, "structure_is_from": "the Materials Project"}], "energy_above_that_mixture_meV_per_atom": 122}, "structure": {"cell": {"a": 5.063, "c": 5.796}, "sites": [["Ca", "1a", 0, 0, 0], ["Zn", "2d", "1/3", "2/3", 0.2952], ["B", "2d", "1/3", "2/3", 0.757], ["O", "6g", 0.0623, 0.3948, 0.7563]], "relaxed_in": "r²SCAN+rVV10", "before_relaxation": {"source": "a calculated one from the Alexandria database", "space_group": "P-3", "cell": {"a": 5.122, "c": 6.356}, "sites": [["Ca", "1a", 0, 0, 0], ["Zn", "2d", "1/3", "2/3", 0.267], ["B", "2d", "1/3", "2/3", 0.768], ["O", "6g", 0.064, 0.3948, 0.7713]]}}, "notes_on_the_results": {"notes": ["In a separate calculation of its elastic constants at 0 K, a strain lowered the structure's energy, so it came out mechanically unstable. These values are for it undistorted.", "Through its 6 O, Ca shares corners with 6 Zn and 6 B. Through its 3 O, Zn shares corners with 3 Ca and 3 B. Through its 3 O, B shares corners with 3 Ca and 3 Zn.", "The strongest bonds, judged by their lengths, form layers, and the shortest contact between those is Zn–B at 2.68 Å.", "No moments survive from a start with parallel spins.", "The band gap is indirect, from a point near k = (0.62, −0.25, 0.43) to Γ. The least direct gap lies at Γ. Here k is in the reciprocal axes of the conventional cell."]}, "run_times": {"relaxation_and_ground_state": ["The learned potential PET-MAD, first guess at the structure, which DFT may not use (11 atoms): 19 s on 4 vCPUs (AMD EPYC).", "r²SCAN+rVV10 single point (11 atoms, 81 k-points, spin-polarised): 9 s on 4 vCPUs (AMD EPYC).", "r²SCAN+rVV10 relaxation (11 atoms, 81 k-points, 8 steps): 15 s on 4 vCPUs (AMD EPYC).", "r²SCAN+rVV10 relaxation (11 atoms, 375 k-points, 2 steps): 7 s on 16 vCPUs (AMD EPYC).", "r²SCAN+rVV10 single point with band energies (11 atoms, 81 k-points, bands at 95 k-points): 6 s on 16 vCPUs (AMD EPYC).", "r²SCAN+rVV10 single point with band energies (11 atoms, 81 k-points, bands at 57 k-points): 10 s on 4 vCPUs (AMD EPYC).", "Together these used 7.0 vCPU-minutes."]}}